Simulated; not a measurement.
{"formula": "C14H22O2", "space_group": "P2_1", "property": "band gap", "method": {"name": "HSE06, without phonons or spin–orbit coupling, but for the values that name the coupling", "program": "dft", "known_error": "In our tests on crystals of molecules or rare-gas atoms, HSE06's gap was 2 to 4.6 eV narrower than our G₀W₀'s and 3.8 narrower than one measured band gap, though 0.3 above one edge of absorption."}, "notes": ["Coordinates of k are in the reciprocal axes of the conventional cell."], "values": {"band_gap_eV": 5.5, "gap_type": "indirect, but nearly direct", "valence_top_at": "zone-boundary point k = (0.5, 0, 0)", "conduction_bottom_at": "zone-boundary point k = (0, 0, 0.5)", "least_direct_gap_eV": 5.51, "least_direct_gap_at": "zone-boundary point k = (0, 0, 0.5)", "band_gap_with_spin_orbit_eV": 5.5}, "structure": {"cell": {"a": 9.482, "b": 6.288, "c": 9.881, "beta": 104.9}, "sites": [["C", "2a", 0.0252, 0, 0.2845], ["C", "2a", 0.0242, 0.9318, 0.8384], ["C", "2a", 0.1262, 0.6007, 0.7532], ["C", "2a", 0.1301, 0.338, 0.2102], ["C", "2a", 0.1352, 0.754, 0.876], ["C", "2a", 0.1445, 0.1698, 0.3259], ["C", "2a", 0.1579, 0.7122, 0.6264], ["C", "2a", 0.2446, 0.5132, 0.2577], ["C", "2a", 0.2534, 0.4504, 0.8168], ["C", "2a", 0.2971, 0.0732, 0.3606], ["C", "2a", 0.2973, 0.8078, 0.9263], ["C", "2a", 0.3746, 0.5991, 0.9026], ["C", "2a", 0.397, 0.4283, 0.3103], ["C", "2a", 0.4154, 0.2429, 0.4091], ["H", "2a", 0.0307, 0.0362, 0.9286], ["H", "2a", 0.0358, 0.8845, 0.3692], ["H", "2a", 0.0406, 0.9124, 0.193], ["H", "2a", 0.0473, 0.0326, 0.7561], ["H", "2a", 0.0859, 0.8474, 0.5917], ["H", "2a", 0.1064, 0.6584, 0.9584], ["H", "2a", 0.1329, 0.25, 0.4213], ["H", "2a", 0.1535, 0.2569, 0.1194], ["H", "2a", 0.1426, 0.5997, 0.5397], ["H", "2a", 0.2192, 0.5988, 0.3455], ["H", "2a", 0.2183, 0.3398, 0.8883], ["H", "2a", 0.243, 0.6293, 0.1752], ["H", "2a", 0.2697, 0.7715, 0.6496], ["H", "2a", 0.3078, 0.9547, 0.4436], ["H", "2a", 0.3144, -0.0094, 0.2684], ["H", "2a", 0.3245, 0.9367, 0.8634], ["H", "2a", 0.3287, 0.8599, 0.0356], ["H", "2a", 0.3708, 0.2343, 0.7489], ["H", "2a", 0.4052, 0.3062, 0.5099], ["H", "2a", 0.4317, 0.5251, 1.0014], ["H", "2a", 0.455, 0.6282, 0.8428], ["H", "2a", 0.4747, 0.6784, 0.5758], ["O", "2a", 0.2927, 0.333, 0.7094], ["O", "2a", 0.5004, 0.508, 0.2766]], "relaxed_in": "r²SCAN+rVV10", "starting_structure": "a measured one from the Crystallography Open Database"}, "ground_state": {"method": "r²SCAN+rVV10", "program": "dft", "energy_above_hull_meV_per_atom": 96, "band_gap_eV": 4.15, "magnetic_order": "none"}, "notes_on_the_results": {"notes": ["Spin–orbit coupling doesn't change the gap in r²SCAN on this structure, and so is taken not to change HSE06's.", "The remaining notes are on the crystal's structure and ground state.", "Its volume ends 5% smaller than in the measured structure from which it began. The calculation leaves out thermal and zero-point expansion."]}, "run_times": {"this_property": ["HSE06 single point with band energies (76 atoms, 12 k-points, bands at 6 k-points): 56 s on 16 vCPUs (Intel Xeon).", "r²SCAN single point, 2 runs (76 atoms): 15 s (18 k-points) and 40 s (60 k-points) on 16 vCPUs (Intel Xeon).", "r²SCAN single point with band energies, 2 runs (76 atoms, 18 k-points): 31 s (bands at 25 k-points) and 53 s (bands at 73 k-points) on 16 vCPUs (Intel Xeon).", "r²SCAN+SOC single point with band energies (76 atoms, 18 k-points, with a search for the band edges over many further k-points): 3.9 min on 16 vCPUs (Intel Xeon).", "Together these used 1.9 vCPU-hours.", "Of these, the runs added for a study of the band edges with spin–orbit coupling (methods run: r²SCAN, r²SCAN+SOC) used 99 vCPU-minutes.", "A calculation may also rest on runs that weren't added for it."]}}